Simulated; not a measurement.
{"formula": "La2PdCuZn4", "space_group": "Amm2", "property": "plasma frequency and Fermi velocity", "method": {"name": "r²SCAN", "program": "The DFT code and BoltzTraP2 26.3.1", "known_error": "In our tests on 28 metals, its plasma frequencies missed the measured ones by 13% in the median and were mostly too high, most of all in the magnets Fe and FeSn, at 1.7 and 2.6 times the measured."}, "notes": ["BoltzTraP2 interpolated the bands from 1475 irreducible k-points. The sums over the Fermi surface are at 300 K, without spin–orbit coupling. The plasma frequency is Drude's, unscreened. All electrons are taken to have one mean free path λ, which isn't calculated. Correlations that make electrons heavier are left out."], "values": {"plasma_frequency_eV": 3.36, "rms_fermi_velocity_1e5_m_per_s": 4.6, "resistivity_times_mean_free_path_1e-16_ohm_m2": 21.5, "lowest_plasma_frequency_eV": 2.71, "highest_plasma_frequency_eV": 3.85, "resistivity_times_mean_free_path_along_best_axis_1e-16_ohm_m2": 17.6, "resistivity_times_mean_free_path_along_worst_axis_1e-16_ohm_m2": 29.6}, "structure": {"cell": {"a": 7.22, "b": 4.36, "c": 9.89}, "sites": [["La", "2a", 0, 0, 0], ["La", "2b", 0.5, 0, 0.1403], ["Pd", "2a", 0, 0, 0.2818], ["Cu", "2b", 0.5, 0, 0.8526], ["Zn", "4c", 0.1951, 0, 0.7159], ["Zn", "4c", 0.3153, 0, 0.4244]], "relaxed_in": "r²SCAN", "starting_structure": "a calculated one from the Open Quantum Materials Database"}, "ground_state": {"method": "r²SCAN", "program": "dft", "energy_above_hull_meV_per_atom": 16, "magnetic_order": "none"}, "notes_on_the_results": {"notes": ["The plasma frequency is 3.85 eV along b, 3.42 along a and 2.71 along c, with a root mean square of 3.36. On their own k-mesh, these sums have 0.40 states per eV and atom at the Fermi level.", "The resistivity times λ is 17.6 × 10⁻¹⁶ Ω m² along b, 20.3 along a and 29.6 along c, with a harmonic mean of 21.5."]}, "run_times": {"this_property": ["r²SCAN single point with band energies (8 atoms, 288 k-points, bands at 102 k-points): 34 s on 4 vCPUs (AMD EPYC).", "r²SCAN single point with band energies, 6 runs (8 atoms, 288 k-points): from 15 s (bands at 228 k-points) to 45 s (bands at 1,475 k-points) on 16 vCPUs (AMD EPYC), summing to 2.6 min.", "BoltzTraP2, band interpolation and Boltzmann transport, 4 runs (8 atoms, 5 bands): from 3 s (102 irreducible k-points) to 11 s (1,475 irreducible k-points) on 4 vCPUs (Intel Xeon), summing to 21 s.", "Together these used 45 vCPU-minutes."]}}